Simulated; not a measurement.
{"formula": "Na6BaI8", "space_group": "Fm-3m", "property": "orbital make-up of the electronic states", "method": {"name": "r²SCAN+rVV10, with Löwdin's projections of the states", "program": "our DFT code", "known_error": "In our tests on 61 crystals, our DFT code and VASP agreed within 0.05 eV on a centre and 1 point on a share nine times in ten, but another choice of orbitals often changes a share by 10 to 60% of itself, and typically moves a centre by 0.1 eV, or by 0.3 for an early metal's d and 0.7 for a metal's p."}, "notes": ["Our DFT code projects the states on free atoms' orbitals, made orthogonal by Löwdin's method, and our own script averages over energy, so counts and shares are approximate.", "A shell's centre is the mean energy of the middle 80% of its filled states, over all its element's atoms, and its marks are the means around their 10% and 90% points. Its count includes its share of the bonds, so a formally empty shell has one too.", "Energies are from the valence-band top, and states are counted down to −17 eV. A shell may have gaps between its marks, so its centre is a mean and needn't be a level. Weight in a distant band can pull a mark far out, and the centre too.", "The shares of the highest filled and the lowest empty state are means over any states that are degenerate with them. Those within 0.3 eV can differ, since a flatter band nearby can outweigh that state.", "The empty d shell of Ba is projected on for the shares, and not for the counts.", "The d shell of Ba is wide enough to take in part of the neighbours' states, so its weight in the filled states can be too high.", "These states are calculated without spin–orbit coupling, which would split Ba 5p and I 5p.", "The remaining notes are on the crystal's structure and ground state.", "The gap of a halide in r²SCAN+rVV10 is typically 25 to 35% too narrow, by our tests.", "With spin–orbit coupling a gap in r²SCAN+rVV10 is usually too narrow, so it needn't be nearer the real one than the gap without."], "caution": "Some of these results are doubtful; see the notes after them.", "values": {"filled_shells": {"Ba 5p": {"electrons_per_atom": 6.0, "centre_eV": -11.71, "lower_mark_eV": -12.0, "upper_mark_eV": -10.7}, "I 5p": {"electrons_per_atom": 5.7, "centre_eV": -0.95, "lower_mark_eV": -1.9, "upper_mark_eV": -0.3}}, "shares_within_0.3_eV_of_the_valence_band_top_percent": {"I 5p": 98, "Ba 5d": 1, "the rest": 2}, "shares_within_0.3_eV_of_the_conduction_band_bottom_percent": {"I 5p": 3, "Ba 5d": 1, "the rest": 96}, "shares_of_the_highest_filled_state_percent": {"I 5p": 99, "the rest": 1}, "shares_of_the_lowest_empty_state_percent": {"I 5p": 1, "the rest": 99}}, "structure": {"cell": {"a": 12.936}, "sites": [["Na", "24d", 0, 0.25, 0.25], ["Ba", "4a", 0, 0, 0], ["I", "8c", 0.25, 0.25, 0.25], ["I", "24e", 0.2614, 0, 0]], "relaxed_in": "r²SCAN+rVV10", "starting_structure": "a calculated one from the Alexandria database"}, "ground_state": {"method": "r²SCAN+rVV10", "program": "our DFT code", "energy_above_hull_meV_per_atom": 37, "magnetic_order": "none"}, "notes_on_the_results": {"notes": ["The highest energy at which Ba 5p holds most of the states is −11.97 eV, and the next band begins 0.55 eV above that.", "The rest of the states lies in shells that aren't named, such as most elements' outer s, or in no orbital, as between the atoms. At the conduction-band bottom it is so large that the named shells are a poor description. Most metals' empty p shells aren't projected on, so their neighbours' counts and shares take in part of that weight."]}, "run_times": {"this_property": ["Our DFT code, r²SCAN+rVV10 single point with density of states, 2 runs (15 atoms, 4×4×4 k-mesh, 8×8×8 k-mesh for the density of states): 12 to 29 s each on 16 vCPUs.", "Of these, the runs added for the analysis of the shells (methods run: r²SCAN+rVV10) used 3.2 vCPU-minutes.", "Of these, the runs added for the analysis of the band edges (methods run: r²SCAN+rVV10) used 7.7 vCPU-minutes.", "A calculation may also rest on runs that weren't added for it."]}}